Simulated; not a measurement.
{"material": "amorphous Zr₃₈Ta₂₂Hf₂₀Ti₂₀ oxide", "family": "amorphous high-κ oxides", "design": {"base": "Zr", "second": "Ta", "second_percent": 22, "third": "Hf", "third_percent": 20, "fourth": "Ti", "fourth_percent": 20, "nitrogen": 0}, "nominal_atomic_percent": {"Hf": 6.43, "O": 67.85, "Ta": 7.07, "Ti": 6.43, "Zr": 12.22}, "method": "One cell of this glass, which learned potentials quenched from the melt and DFT then relaxed. One cell's values scatter about the glass's. Springs kept the hot anions from pairing. So fast a quench leaves more disorder than a real glass has, and the composition may really crystallise or unmix. VASP then calculated the cells in r²SCAN+rVV10 at one k-point, without spin. A cell counts as relaxed if no force is over 0.15 eV/Å. A learned potential proposes how the ions follow a strain or a field, and directions in which it slides are pinned. That can leave one cell's modulus a fifth too high. The moduli are Voigt's averages, an upper bound. Neighbours are counted within 1.32 times the cation's usual distance to its three nearest anions, and their means are over the cations. The mean bond length averages each kind of bond's median. The formation energy is from the elements' crystals and molecules, whose runs had their own cutoff and k-meshes, with no correction. The electrons' responses are plain r²SCAN's. The spectrum is of independent electrons on a finer mesh, with the empty bands raised by HSE06's shift. Tauc's line is fitted where α is 30,000 to 200,000 per cm, and no gap is given where it ends well below the cells' lowest transitions. The index is at 633 nm, from ε∞ in a finite field, with that spectrum's dispersion.", "check_against_measurements": {"summary": "Against measurements on dense films and bulk glasses of oxides and oxynitrides, this method's mean error, and its root-mean-square error in a change, were: density 1% low and 5% (45 cases); Young's modulus 18% low and 21% (29 cases); index 1% high and 3% (34 cases); dielectric constant κ 3% low and 37% (76 cases); Tauc gap 13% low and 23% (31 cases, and 1 with no value). Over amorphous materials of all sorts, they were 1% high and 2% for 50 bond lengths, and 1% high and 13% for 53 coordination numbers. No formation energy or thermal conductivity was compared.", "properties": {"density": {"bar": "met", "least_change_taken_as_resolved": "12%"}, "Young's modulus": {"bar": "missed, with an error in a change of 21% (23% among films), against a bar of 11% and 64% for predicting no change", "least_change_taken_as_resolved": "26%"}, "refractive index": {"bar": "missed, with an error in a change of 4.1% among films, against a bar of 3.5% and 19% for predicting no change", "least_change_taken_as_resolved": "7%"}, "dielectric constant κ": {"bar": "missed, with an error in a change of 37% (45% among films), against a bar of 15% and 90% for predicting no change", "least_change_taken_as_resolved": "57%"}, "Tauc gap": {"bar": "missed, with an error in a change of 23%, against a bar of 9% and 39% for predicting no change", "least_change_taken_as_resolved": "26%"}, "mean bond length": {"bar": "missed, with an error in a change of 2.7% among films, against a bar of 2% and 22% for predicting no change", "least_change_taken_as_resolved": "4%"}, "mean coordination number": {"bar": "missed, with an error in a change of 13% (15% among films), against a bar of 10% and 69% for predicting no change", "least_change_taken_as_resolved": "17%"}}}, "known_limit": "In the comparison with measurements, five of nine films with much La or Zr had a calculated κ of 1.6 to 1.8 times the measured one, though two of LaLuO₃ had a third too little. So a rise in κ that comes from adding either may not be real.", "atoms_in_the_cell": {"Hf": 7, "O": 69, "Ta": 6, "Ti": 7, "Zr": 13}, "density_g_per_cm3": 6.531, "youngs_modulus_gpa": 126.246, "mean_coordination": 6.303, "mean_bond_length_angstrom": 2.079, "formation_energy_ev_per_atom": -3.475, "static_dielectric_constant": 24.373, "refractive_index": 2.185, "tauc_gap_ev": 4.527, "bulk_modulus_gpa": 107.274, "shear_modulus_gpa": 48.412, "electronic_dielectric_constant": 4.59, "hse06_gap_between_levels_at_gamma_ev": 4.521, "failures": [], "structure_from_the_learned_potential": {"cubic_cell_side_angstrom": 10.821, "positions_angstrom": {"Hf": [[4.565, 7.317, 3.575], [0.784, 5.667, 9.383], [3.879, 9.908, 10.267], [6.549, 2.732, 3.888], [9.682, 8.24, 9.875], [0.895, 0.072, 0.45], [10.764, 2.034, 8.697]], "O": [[4.065, 6.403, 10.314], [6.463, 7.314, 4.632], [6.39, 7.879, 7.47], [10.559, 8.656, 8.091], [10.1, 3.337, 7.356], [1.084, 9.432, 1.931], [10.066, 0.929, 10.206], [2.977, 0.197, 1.083], [6.714, 10.629, 4.35], [8.388, 9.86, 9.366], [4.402, 5.992, 7.44], [8.614, 1.741, 1.482], [1.625, 1.825, 10.188], [6.595, 10.471, 7.314], [10.797, 1.567, 5.317], [8.979, 6.106, 3.858], [0.057, 3.792, 9.967], [6.448, 6.142, 9.493], [5.61, 8.683, 10.294], [3.049, 4.009, 6.156], [5.077, 9.068, 2.473], [1.037, 5.092, 7.289], [10.055, 4.012, 4.843], [7.056, 1.443, 10.116], [9.688, 6.24, 9.006], [8.297, 8.419, 2.64], [7.523, 4.589, 7.526], [10.365, 0.371, 7.518], [8.398, 2.209, 4.387], [2.845, 3.468, 1.683], [1.619, 2.182, 7.569], [4.436, 0.894, 9.344], [6.385, 2.511, 6.094], [10.046, 10.805, 3.436], [8.234, 7.33, 0.066], [5.229, 3.913, 0.321], [2.725, 4.033, 9.841], [0.668, 7.542, 10.464], [4.214, 1.013, 6.619], [0.113, 7.028, 2.495], [3.211, 8.578, 0.812], [10.563, 8.586, 4.586], [1.532, 5.392, 0.554], [9.826, 9.687, 0.698], [4.143, 0.28, 3.651], [1.424, 5.433, 4.62], [4.701, 3.411, 4.313], [6.077, 6.571, 2.27], [3.469, 5.886, 2.258], [6.921, 4.634, 5.021], [7.194, 4.134, 2.555], [8.146, 4.084, 10.345], [10.789, 4.08, 2.269], [6.019, 1.707, 2.254], [0.584, 1.733, 1.664], [1.916, 10.274, 6.65], [4.031, 5.9, 4.934], [1.606, 2.871, 4.057], [8.722, 9.682, 6.095], [8.164, 1.656, 7.705], [2.753, 8.112, 3.289], [4.933, 3.254, 8.074], [2.216, 6.783, 8.446], [7.052, 10.217, 1.269], [3.838, 8.836, 8.515], [1.851, 10.063, 9.671], [2.078, 7.767, 6.146], [4.588, 9.064, 5.404], [1.91, 10.514, 4.212]], "Ta": [[3.475, 10.579, 5.478], [10.073, 8.926, 2.847], [2.573, 6.072, 6.58], [8.352, 0.384, 0.221], [5.16, 7.334, 8.786], [1.218, 3.339, 0.707]], "Ti": [[7.273, 5.862, 3.654], [8.613, 10.608, 7.669], [3.771, 4.944, 0.41], [5.878, 10.732, 2.845], [8.011, 5.353, 9.122], [2.921, 9.886, 2.593], [10.659, 5.421, 3.567]], "Zr": [[6.962, 3.104, 0.755], [3.017, 4.247, 3.68], [5.156, 4.3, 6.289], [3.213, 2.406, 8.744], [0.091, 10.379, 5.501], [1.7, 8.745, 8.036], [0.965, 3.416, 5.96], [6.735, 9.008, 5.81], [8.445, 3.281, 6.25], [6.807, 8.112, 1.125], [1.889, 7.271, 1.444], [6.054, 1.441, 7.921], [10.279, 2.144, 3.436]]}}, "structure_relaxed_by_dft": {"cubic_cell_side_angstrom": 10.804, "positions_angstrom": {"Hf": [[4.59, 7.263, 3.51], [0.851, 5.637, 9.333], [3.897, 9.908, 10.247], [6.517, 2.428, 4.006], [9.712, 8.231, 9.811], [0.894, 0.084, 0.423], [10.736, 2.021, 8.646]], "O": [[3.917, 6.448, 10.321], [6.449, 7.295, 4.606], [6.385, 7.842, 7.505], [10.544, 8.635, 8.022], [10.128, 3.329, 7.308], [1.062, 9.427, 1.913], [10.052, 0.945, 10.191], [2.963, 0.217, 1.078], [6.649, 0.164, 4.294], [8.393, 9.853, 9.326], [4.393, 5.97, 7.39], [8.579, 1.71, 1.524], [1.625, 1.835, 10.173], [6.567, 10.501, 7.322], [0.008, 1.564, 5.297], [8.922, 6.049, 3.677], [0.048, 3.774, 9.916], [6.323, 6.073, 9.549], [5.588, 8.633, 10.283], [3.037, 3.98, 6.077], [5.244, 8.948, 2.491], [1.056, 5.089, 7.235], [10.062, 4.098, 4.859], [7.059, 1.498, 10.11], [9.748, 6.23, 9.011], [8.296, 8.413, 2.562], [7.641, 4.592, 7.742], [10.349, 0.352, 7.483], [8.435, 2.291, 4.435], [2.818, 3.467, 1.624], [1.622, 2.179, 7.547], [4.458, 0.9, 9.367], [6.399, 2.501, 6.16], [10.023, 10.775, 3.427], [8.205, 7.263, 10.717], [5.201, 3.909, 0.277], [2.684, 4.081, 9.756], [0.764, 7.582, 10.373], [4.156, 1.055, 6.617], [0.152, 7.04, 2.464], [3.255, 8.627, 0.861], [10.51, 8.54, 4.596], [1.473, 5.384, 0.558], [9.814, 9.664, 0.661], [4.108, 0.199, 3.623], [1.462, 5.444, 4.566], [4.748, 3.387, 4.287], [6.099, 6.466, 2.236], [3.465, 5.868, 2.227], [6.943, 4.654, 5.166], [7.09, 3.987, 2.687], [8.168, 4.209, 10.58], [10.72, 4.061, 2.24], [5.919, 1.66, 2.193], [0.56, 1.714, 1.65], [1.901, 10.26, 6.66], [4.042, 5.872, 4.894], [1.583, 2.883, 3.992], [8.644, 9.68, 6.056], [8.204, 1.679, 7.749], [2.801, 8.133, 3.27], [4.902, 3.253, 8.078], [2.239, 6.77, 8.364], [7.023, 10.179, 1.189], [3.833, 8.825, 8.513], [1.871, 10.076, 9.639], [2.11, 7.797, 6.085], [4.615, 9.103, 5.464], [1.868, 10.506, 4.228]], "Ta": [[3.448, 10.577, 5.492], [10.074, 8.893, 2.837], [2.566, 6.081, 6.48], [8.342, 0.387, 0.208], [5.086, 7.261, 8.818], [1.144, 3.348, 0.709]], "Ti": [[7.22, 5.72, 3.672], [8.582, 10.608, 7.633], [3.734, 4.904, 0.379], [5.859, 10.699, 2.764], [8.028, 5.448, 9.325], [2.842, 9.905, 2.597], [10.634, 5.397, 3.541]], "Zr": [[6.924, 3.107, 0.85], [3.04, 4.21, 3.644], [5.112, 4.263, 6.264], [3.197, 2.38, 8.74], [0.068, 10.35, 5.502], [1.716, 8.726, 8.038], [0.974, 3.409, 5.931], [6.67, 8.926, 5.885], [8.422, 3.389, 6.306], [6.814, 8.047, 1.111], [1.921, 7.274, 1.391], [6.088, 1.484, 8.004], [10.26, 2.118, 3.429]]}}, "run_times": ["melt and quench on the learned potential PET-MAD-S 1.6 (with VASP's single points, to correct its pressure), 6 runs (99 to 102 atoms): 8,467 to 10,363 s each on 4 vCPUs (AMD EPYC).", "r²SCAN+rVV10 relaxation in VASP, 6 runs (99 to 102 atoms): 965 to 3,330 s each on 16 vCPUs (AMD EPYC).", "r²SCAN response to a field in VASP, 4 runs (99 to 102 atoms): 1,936 to 3,103 s each on 16 vCPUs (AMD EPYC).", "r²SCAN+rVV10 force constants in VASP, 4 runs (99 to 102 atoms): 523 to 847 s each on 16 vCPUs (AMD EPYC, Intel Xeon).", "r²SCAN+rVV10 elastic constants in VASP, 6 runs (99 to 102 atoms): 1,116 to 2,009 s each on 16 vCPUs (AMD EPYC, Intel Xeon).", "HSE06 levels in VASP, 4 runs (99 to 102 atoms): 217 to 370 s each on 16 vCPUs (AMD EPYC, Intel Xeon).", "r²SCAN optical spectrum in VASP, 4 runs (99 to 102 atoms): 665 to 1,601 s each on 16 vCPUs (AMD EPYC, Intel Xeon).", "r²SCAN response to a field in VASP (again, by damped steps, as the Born charges had missed their sum rule) (99 atoms): 2,798 s on 16 vCPUs (AMD EPYC)."]}